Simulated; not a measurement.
{"series": "Core levels after adsorption of compounds of Zr on bare monoclinic ZrO₂(-111)", "what_changes": "the ligands", "about": "These values are gathered from the members' own records, and the series may have further members that aren't given here. A pair of members is compared in the methods that have both. The methods disagree on it if two put it in opposite orders, each by more than any stated margin, and it's otherwise too close to tell if one is within that margin. Signs are counted likewise. A percentage is null where the mean size is within the margin. Agreement between methods doesn't show that they're right.", "quantities": [{"quantity": "Zr 3d5/2 binding energy from the clean face's vacuum level, in eV", "methods_and_checks": ["Plane-wave PAW DFT in VASP 6.6.1, as the difference of total energies with and without a core hole, corrected on a surface for the hole's periodic images. Each functional takes the same structure, which r²SCAN+rVV10 in our DFT code relaxed, mostly from a learned potential's proposal. Each element's binding energies are tied to one measured line, so the functionals' agreement on their size shows little, and it's their changes between members that test them. The runs have a frozen core, and on our test molecules r²SCAN's 2p shifts of Al, Si, P and S were on average 6 to 7% larger than all-electron PySCF's, by up to 0.6 eV, and some metals' were off by as large a share or more. A small shift whose initial- and final-state parts nearly cancel can be off by a larger one. A member with unlike atoms of an element gives the sort that its note names. Unless the quantity names an element, that atom can be of another element from one member to the next, as the one that binds comes first. Outside metals each face has its own zero, its vacuum level, so a change of binding energy between faces includes that of their potentials, and spectra wouldn't show it as it stands. Members can differ in their site and coverage, and their own records have the known errors."], "members": [{"member": "Zr(NMe2)4", "note": "3d5/2 of Zr in Zr(NMe2)4, bonded to 4 N, and to 2 O of the surface; its sort is unchecked against measurements", "r²SCAN": 185.65, "HSE06": 185.63, "PBEsol": 185.35}, {"member": "ZrCp(NMe2)3", "note": "3d5/2 of Zr in ZrCp(NMe2)3, bonded to 3 N, H and 5 C, and to O of the surface; its own record has a doubt; its sort is unchecked against measurements", "r²SCAN": 186.84, "HSE06": 186.85, "PBEsol": 186.53}, {"member": "Zr(NEtMe)4", "note": "3d5/2 of Zr in Zr(NEtMe)4, bonded to 4 N, and to 2 O of the surface; its sort is unchecked against measurements", "r²SCAN": 185.68, "HSE06": 185.66, "PBEsol": 185.37}], "agreement": {"margin": 0.1, "all methods": {"on_each_member's_sign": {"agree": 3, "disagree": 0}, "on_each_pair's_order": {"agree": 2, "disagree": 0, "too_close_to_tell": 1}}, "HSE06 against r²SCAN": {"on_each_member's_sign": {"agree": 3, "disagree": 0}, "on_each_pair's_order": {"agree": 2, "disagree": 0, "too_close_to_tell": 1}, "mean_difference": -0.01, "mean_absolute_difference_as_percent_of_the_mean_size": 0.0, "mean_absolute_difference_in_changes_between_members_as_percent_of_their_mean_size": 2.5}, "PBEsol against r²SCAN": {"on_each_member's_sign": {"agree": 3, "disagree": 0}, "on_each_pair's_order": {"agree": 2, "disagree": 0, "too_close_to_tell": 1}, "mean_difference": -0.307, "mean_absolute_difference_as_percent_of_the_mean_size": 0.2, "mean_absolute_difference_in_changes_between_members_as_percent_of_their_mean_size": 0.8}}}, {"quantity": "shift of the named atom's line from the free molecule's, in eV", "methods_and_checks": ["Plane-wave PAW DFT in VASP 6.6.1, as the difference of total energies with and without a core hole, corrected on a surface for the hole's periodic images. Each functional takes the same structure, which r²SCAN+rVV10 in our DFT code relaxed, mostly from a learned potential's proposal. Each element's binding energies are tied to one measured line, so the functionals' agreement on their size shows little, and it's their changes between members that test them. The runs have a frozen core, and on our test molecules r²SCAN's 2p shifts of Al, Si, P and S were on average 6 to 7% larger than all-electron PySCF's, by up to 0.6 eV, and some metals' were off by as large a share or more. A small shift whose initial- and final-state parts nearly cancel can be off by a larger one. A member with unlike atoms of an element gives the sort that its note names. Unless the quantity names an element, that atom can be of another element from one member to the next, as the one that binds comes first. Outside metals each face has its own zero, its vacuum level, so a change of binding energy between faces includes that of their potentials, and spectra wouldn't show it as it stands. Members can differ in their site and coverage, and their own records have the known errors."], "members": [{"member": "Zr(NMe2)4", "note": "3d5/2 of Zr in Zr(NMe2)4, bonded to 4 N, and to 2 O of the surface; counted from free Zr(NMe2)4's Zr bonded to 4 N; its sort is unchecked against measurements", "r²SCAN": 0.43, "HSE06": 0.4, "PBEsol": 0.42}, {"member": "ZrCp(NMe2)3", "note": "3d5/2 of Zr in ZrCp(NMe2)3, bonded to 3 N, H and 5 C, and to O of the surface; counted from free ZrCp(NMe2)3's Zr bonded to 3 N and 5 C; its own record has a doubt; its sort is unchecked against measurements", "r²SCAN": 1.38, "HSE06": 1.45, "PBEsol": 1.34}, {"member": "Zr(NEtMe)4", "note": "3d5/2 of Zr in Zr(NEtMe)4, bonded to 4 N, and to 2 O of the surface; counted from free Zr(NEtMe)4's Zr bonded to 4 N; its sort is unchecked against measurements", "r²SCAN": 0.53, "HSE06": 0.51, "PBEsol": 0.51}], "agreement": {"margin": 0.1, "all methods": {"on_each_member's_sign": {"agree": 3, "disagree": 0}, "on_each_pair's_order": {"agree": 2, "disagree": 0, "too_close_to_tell": 1}}, "HSE06 against r²SCAN": {"on_each_member's_sign": {"agree": 3, "disagree": 0}, "on_each_pair's_order": {"agree": 2, "disagree": 0, "too_close_to_tell": 1}, "mean_difference": 0.00667, "mean_absolute_difference_as_percent_of_the_mean_size": 5.1, "mean_absolute_difference_in_changes_between_members_as_percent_of_their_mean_size": 10.5}, "PBEsol against r²SCAN": {"on_each_member's_sign": {"agree": 3, "disagree": 0}, "on_each_pair's_order": {"agree": 2, "disagree": 0, "too_close_to_tell": 1}, "mean_difference": -0.0233, "mean_absolute_difference_as_percent_of_the_mean_size": 3.0, "mean_absolute_difference_in_changes_between_members_as_percent_of_their_mean_size": 3.2}}}, {"quantity": "N 1s binding energy from the clean face's vacuum level, in eV", "methods_and_checks": ["Plane-wave PAW DFT in VASP 6.6.1, as the difference of total energies with and without a core hole, corrected on a surface for the hole's periodic images. Each functional takes the same structure, which r²SCAN+rVV10 in our DFT code relaxed, mostly from a learned potential's proposal. Each element's binding energies are tied to one measured line, so the functionals' agreement on their size shows little, and it's their changes between members that test them. The runs have a frozen core, and on our test molecules r²SCAN's 2p shifts of Al, Si, P and S were on average 6 to 7% larger than all-electron PySCF's, by up to 0.6 eV, and some metals' were off by as large a share or more. A small shift whose initial- and final-state parts nearly cancel can be off by a larger one. A member with unlike atoms of an element gives the sort that its note names. Unless the quantity names an element, that atom can be of another element from one member to the next, as the one that binds comes first. Outside metals each face has its own zero, its vacuum level, so a change of binding energy between faces includes that of their potentials, and spectra wouldn't show it as it stands. Members can differ in their site and coverage, and their own records have the known errors."], "members": [{"member": "Zr(NMe2)4", "note": "1s of N in Zr(NMe2)4, bonded to 2 C and Zr, and to Zr of the surface; its sort is unchecked against measurements", "r²SCAN": 402.62, "HSE06": 402.71, "PBEsol": 402.8}, {"member": "ZrCp(NMe2)3", "note": "1s of N in ZrCp(NMe2)3, bonded to 2 C and Zr, and to Zr of the surface; its own record has a doubt; its sort is unchecked against measurements", "r²SCAN": 403.27, "HSE06": 403.37, "PBEsol": 403.45}, {"member": "Zr(NEtMe)4", "note": "1s of N in Zr(NEtMe)4, bonded to 2 C and Zr, and to Zr of the surface; its sort is unchecked against measurements", "r²SCAN": 402.5, "HSE06": 402.57, "PBEsol": 402.68}], "agreement": {"margin": 0.1, "all methods": {"on_each_member's_sign": {"agree": 3, "disagree": 0}, "on_each_pair's_order": {"agree": 3, "disagree": 0}}, "HSE06 against r²SCAN": {"on_each_member's_sign": {"agree": 3, "disagree": 0}, "on_each_pair's_order": {"agree": 3, "disagree": 0}, "mean_difference": 0.0867, "mean_absolute_difference_as_percent_of_the_mean_size": 0.0, "mean_absolute_difference_in_changes_between_members_as_percent_of_their_mean_size": 3.9}, "PBEsol against r²SCAN": {"on_each_member's_sign": {"agree": 3, "disagree": 0}, "on_each_pair's_order": {"agree": 3, "disagree": 0}, "mean_difference": 0.18, "mean_absolute_difference_as_percent_of_the_mean_size": 0.0, "mean_absolute_difference_in_changes_between_members_as_percent_of_their_mean_size": 0.0}}}, {"quantity": "C 1s binding energy from the clean face's vacuum level, in eV", "methods_and_checks": ["Plane-wave PAW DFT in VASP 6.6.1, as the difference of total energies with and without a core hole, corrected on a surface for the hole's periodic images. Each functional takes the same structure, which r²SCAN+rVV10 in our DFT code relaxed, mostly from a learned potential's proposal. Each element's binding energies are tied to one measured line, so the functionals' agreement on their size shows little, and it's their changes between members that test them. The runs have a frozen core, and on our test molecules r²SCAN's 2p shifts of Al, Si, P and S were on average 6 to 7% larger than all-electron PySCF's, by up to 0.6 eV, and some metals' were off by as large a share or more. A small shift whose initial- and final-state parts nearly cancel can be off by a larger one. A member with unlike atoms of an element gives the sort that its note names. Unless the quantity names an element, that atom can be of another element from one member to the next, as the one that binds comes first. Outside metals each face has its own zero, its vacuum level, so a change of binding energy between faces includes that of their potentials, and spectra wouldn't show it as it stands. Members can differ in their site and coverage, and their own records have the known errors."], "members": [{"member": "Zr(NMe2)4", "note": "1s of C in Zr(NMe2)4, bonded to 3 H and N; the mean of 7 at 290.47 and 1 at 290.69 in r²SCAN; its sort is unchecked against measurements", "r²SCAN": 290.5, "HSE06": 290.5, "PBEsol": 290.5}, {"member": "ZrCp(NMe2)3", "note": "1s of C in ZrCp(NMe2)3, bonded to 3 H and N; its own record has a doubt; its sort is unchecked against measurements", "r²SCAN": 290.59, "HSE06": 290.65, "PBEsol": 290.55}, {"member": "Zr(NEtMe)4", "note": "1s of C in Zr(NEtMe)4, bonded to 2 H, N and C, and to Zr of the surface; its sort is unchecked against measurements", "r²SCAN": 290.73, "HSE06": 290.8, "PBEsol": 290.69}], "agreement": {"margin": 0.1, "all methods": {"on_each_member's_sign": {"agree": 3, "disagree": 0}, "on_each_pair's_order": {"agree": 2, "disagree": 0, "too_close_to_tell": 1}}, "HSE06 against r²SCAN": {"on_each_member's_sign": {"agree": 3, "disagree": 0}, "on_each_pair's_order": {"agree": 2, "disagree": 0, "too_close_to_tell": 1}, "mean_difference": 0.0433, "mean_absolute_difference_as_percent_of_the_mean_size": 0.0, "mean_absolute_difference_in_changes_between_members_as_percent_of_their_mean_size": 30.4}, "PBEsol against r²SCAN": {"on_each_member's_sign": {"agree": 3, "disagree": 0}, "on_each_pair's_order": {"agree": 2, "disagree": 0, "too_close_to_tell": 1}, "mean_difference": -0.0267, "mean_absolute_difference_as_percent_of_the_mean_size": 0.0, "mean_absolute_difference_in_changes_between_members_as_percent_of_their_mean_size": 17.4}}}, {"quantity": "shift from the substrate's own line, of a surface atom that the species has changed, in eV", "methods_and_checks": ["Plane-wave PAW DFT in VASP 6.6.1, as the difference of total energies with and without a core hole, corrected on a surface for the hole's periodic images. Each functional takes the same structure, which r²SCAN+rVV10 in our DFT code relaxed, mostly from a learned potential's proposal. Each element's binding energies are tied to one measured line, so the functionals' agreement on their size shows little, and it's their changes between members that test them. The runs have a frozen core, and on our test molecules r²SCAN's 2p shifts of Al, Si, P and S were on average 6 to 7% larger than all-electron PySCF's, by up to 0.6 eV, and some metals' were off by as large a share or more. A small shift whose initial- and final-state parts nearly cancel can be off by a larger one. A member with unlike atoms of an element gives the sort that its note names. Unless the quantity names an element, that atom can be of another element from one member to the next, as the one that binds comes first. Outside metals each face has its own zero, its vacuum level, so a change of binding energy between faces includes that of their potentials, and spectra wouldn't show it as it stands. Members can differ in their site and coverage, and their own records have the known errors."], "members": [{"member": "Zr(NMe2)4", "note": "3d5/2 of surface Zr bonded to 6 O, and to N of the species; its sort is unchecked against measurements", "r²SCAN": -0.27, "HSE06": -0.27, "PBEsol": -0.28}, {"member": "ZrCp(NMe2)3", "note": "3d5/2 of surface Zr bonded to 6 O, and to N of the species; its own record has a doubt; its sort is unchecked against measurements", "r²SCAN": -0.02, "HSE06": -0.01, "PBEsol": -0.04}, {"member": "Zr(NEtMe)4", "note": "3d5/2 of surface Zr bonded to 6 O, and to N of the species; its sort is unchecked against measurements", "r²SCAN": -0.3, "HSE06": -0.3, "PBEsol": -0.3}], "agreement": {"margin": 0.1, "all methods": {"on_each_member's_sign": {"agree": 2, "disagree": 0, "too_close_to_tell": 1}, "on_each_pair's_order": {"agree": 2, "disagree": 0, "too_close_to_tell": 1}}, "HSE06 against r²SCAN": {"on_each_member's_sign": {"agree": 2, "disagree": 0, "too_close_to_tell": 1}, "on_each_pair's_order": {"agree": 2, "disagree": 0, "too_close_to_tell": 1}, "mean_difference": 0.00333, "mean_absolute_difference_as_percent_of_the_mean_size": 1.7, "mean_absolute_difference_in_changes_between_members_as_percent_of_their_mean_size": 3.6}, "PBEsol against r²SCAN": {"on_each_member's_sign": {"agree": 2, "disagree": 0, "too_close_to_tell": 1}, "on_each_pair's_order": {"agree": 2, "disagree": 0, "too_close_to_tell": 1}, "mean_difference": -0.01, "mean_absolute_difference_as_percent_of_the_mean_size": 5.1, "mean_absolute_difference_in_changes_between_members_as_percent_of_their_mean_size": 7.1}}}]}